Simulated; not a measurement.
{"formula": "HoCoO3", "space_group": "Pnma", "property": "the band gap in the modified Becke–Johnson potential, a semilocal stand-in for a hybrid", "method": {"name": "the mBJ potential, starting from the crystal as relaxed in r²SCAN+U (U = 2.3 eV on Co)", "program": "VASP 6.6.1", "run_in": "mBJ", "in_general": "Tran and Blaha's potential (2009) is made for gaps. It is self-consistent on the ground state's structure and magnetic order, without spin–orbit coupling. In our tests against measured gaps, it erred by 0.2 eV without bias for 29 common s–p semiconductors, where r²SCAN was 0.55 too low. mBJ averaged 0.7 too low for wide-gap insulators, 0.4 for empty d shells and 1.3 for copper(I). Open d shells can be far off. VASP gives the potential and its levels, and our own scripts find the band edges.", "caveats": ["The authors of mBJ fitted its two parameters to the measured band gaps of 23 solids, and this crystal may have been among them.", "Our PAW files hold the 4f electrons of Ho in the core, as those of a trivalent ion, so its 4f moments and levels are left out unless a method treats that shell by name."]}, "values": {"band_gap_in_mBJ_in_eV": 3.0, "excess_of_the_least_direct_gap_over_the_band_gap_in_mBJ_in_eV": 0}, "structure": {"cell": {"a": 5.403, "b": 7.334, "c": 5.105}, "sites": [["Ho", "4c", 0.0714, 0.25, 0.4805], ["Co", "4a", 0, 0, 0], ["O", "4c", 0.4725, 0.25, 0.6], ["O", "8d", 0.1991, 0.5503, 0.6935]], "relaxed_in": "r²SCAN+U (U = 2.3 eV on Co)", "starting_structure": "a measured one from the Crystallography Open Database"}, "notes_on_the_results": {"notes": ["Band gap in mBJ, by VASP, on the structure that r²SCAN+U gave: 3.00 eV, direct, at a point near k = (0, 0.2, 0). Here k is in the reciprocal axes of the conventional cell.", "The potential's strength c, which follows from the cell's mean of |∇ρ|/ρ, is 1.43. Becke and Johnson's own potential has c = 1.", "Band gap in r²SCAN+U itself, by our DFT code in the ground state: 1.94 eV, indirect, from the zone-boundary point k = (0.5, 0, 0.5) to Γ."]}, "run_times": {"this_calculation": ["VASP, mBJ ground state and band-edge search (20 atoms, 54 k-points): 17 min on 16 vCPUs (AMD EPYC)."]}}